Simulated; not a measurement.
{"formula": "CaSc2Au2", "space_group": "P4/mbm", "property": "orbital make-up of the electronic states", "method": {"name": "r²SCAN, with Löwdin's projections of the states", "program": "our DFT code", "known_error": "In our tests on 61 crystals, our DFT code and VASP agreed within 0.05 eV on a centre and 1 point on a share nine times in ten, but another choice of orbitals often changes a share by 10 to 60% of itself, and typically moves a centre by 0.1 eV, or by 0.3 for an early metal's d and 0.7 for a metal's p."}, "notes": ["Our DFT code projects the states on free atoms' orbitals, made orthogonal by Löwdin's method, and our own script averages over energy, so counts and shares are approximate.", "A shell's centre is the mean energy of the middle 80% of its filled states, over all its element's atoms, and its marks are the means around their 10% and 90% points. Its count includes its share of the bonds, so a formally empty shell has one too.", "Energies are from the Fermi level, and states are counted down to −12 eV, or −17 for Sc 3d. A shell may have gaps between its marks, so its centre is a mean and needn't be a level. Weight in a distant band can pull a mark far out, and the centre too.", "Densities of states are of both spins, and are converged to about 5%, except beside narrow peaks and in dips. Those at the Fermi level are averaged over about 0.1 eV, so beside a steep edge they take in its tail.", "The rest of the states lies in shells that aren't named, such as most elements' outer s, or in no orbital, as between the atoms. Most metals' empty p shells aren't projected on, so their neighbours' counts and shares take in part of that weight.", "The empty d shell of Ca is projected on for the shares, and not for the counts.", "The d shells of Ca and Sc are wide enough to take in part of the neighbours' states, so their weight in the filled states and at the Fermi level can be too high.", "These states are calculated without spin–orbit coupling, which would split Au 5d."], "values": {"filled_shells": {"Sc 3d": {"electrons_per_atom": 1.9, "centre_eV": -1.81, "lower_mark_eV": -5.4, "upper_mark_eV": -0.1}, "Au 5d": {"electrons_per_atom": 9.6, "centre_eV": -5.08, "lower_mark_eV": -5.7, "upper_mark_eV": -4.4}}, "states_at_the_fermi_level_per_eV_per_atom": 0.83, "mean_states_per_eV_per_atom_in_ranges_from_the_fermi_level": {"−1.5 to 0 eV": 0.61, "−0.3 to 0 eV": 0.96, "0 to 0.3 eV": 0.63, "0 to 1.5 eV": 1.18}, "shares_at_the_fermi_level_percent": {"Sc 3d": 57, "Ca 3d": 13, "Au 5d": 3, "the rest": 27}, "states_at_the_fermi_level_per_eV_per_atom_of_its_element": {"Ca 3d": 0.56, "Sc 3d": 1.18, "Au 5d": 0.055}}, "structure": {"cell": {"a": 8.028, "c": 3.469}, "sites": [["Ca", "2a", 0, 0, 0], ["Sc", "4h", 0.152, 0.652, 0.5], ["Au", "4g", 0.3613, 0.8613, 0]], "relaxed_in": "r²SCAN", "starting_structure": "a calculated one from the Alexandria database"}, "ground_state": {"method": "r²SCAN", "program": "our DFT code", "energy_above_hull_meV_per_atom": 108, "magnetic_order": "none"}, "notes_on_the_results": {"notes": ["Within 1.5 eV of the Fermi level the density of states, per eV and atom and averaged over about 0.1 eV, is highest (2.23) at +1.00 eV. Within 1.5 eV of the Fermi level it is lowest (0.34) at the lower end of that range."]}, "run_times": {"this_property": ["Our DFT code, r²SCAN single point with density of states, 2 runs (10 atoms, 250 k-points, 1,216-point k-mesh for the density of states): 11 to 14 s each on 16 vCPUs (AMD EPYC).", "Of these, the runs added for the analysis of the shells (methods run: r²SCAN) used 3.7 vCPU-minutes.", "Of these, the runs added for the analysis of the Fermi level (methods run: r²SCAN) used 2.9 vCPU-minutes.", "A calculation may also rest on runs that weren't added for it."]}}